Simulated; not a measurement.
{"formula": "Rb4AgCl6", "space_group": "P4/mnc", "property": "band gap", "method": {"name": "HSE06, without phonons or spin–orbit coupling", "program": "dft", "known_error": "We have no test on such magnets, and in our tests on 44 magnetic insulators of 3d metals HSE06 missed the measured gap by 0.7 eV on average."}, "notes": ["The remaining notes are on the crystal's structure and ground state.", "r²SCAN+rVV10 can choose the wrong magnetic order, or give one to a crystal that really has none."], "values": {"band_gap_eV": 1.31, "gap_type": "indirect", "valence_top_at": "A", "conduction_bottom_at": "Γ", "least_direct_gap_eV": 1.39, "least_direct_gap_at": "M", "sizes_of_the_largest_moments_within_atomic_spheres_μB": {"Ag": 0.4, "Cl": 0.14}}, "structure": {"cell": {"a": 8.625, "c": 8.786}, "sites": [["Rb", "8g", 0.1536, 0.6536, 0.25], ["Ag", "2a", 0, 0, 0], ["Cl", "4e", 0, 0, 0.2745], ["Cl", "8h", 0.1176, 0.3064, 0]], "relaxed_in": "r²SCAN+rVV10", "starting_structure": "a calculated one from the Alexandria database"}, "ground_state": {"method": "r²SCAN+rVV10", "program": "dft", "energy_above_hull_meV_per_atom": 35, "band_gap_eV": 0.43, "magnetic_order": "antiferromagnetic"}, "run_times": {"this_property": ["HSE06 single point with band energies (22 atoms, 3×3×3 k-mesh, bands at 5 k-points, spin-polarised): 64 s on 32 vCPUs (Intel Xeon)."]}}